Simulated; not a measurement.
{"formula": "YSc2In3Se6", "space_group": "C2/m", "property": "lattice thermal conductivity", "of": {"temperature_K": 300}, "method": {"name": "the phonons' Boltzmann equation with three-phonon, four-phonon and isotope scattering, and wave-like tunnelling between branches, on forces from r²SCAN+rVV10", "program": "The DFT code, phono3py 4.13 and FourPhonon 1.3, with our own scripts for the force constants", "known_error": "In our tests near 300 K, some in PBEsol, crystals that were too anharmonic for this method or had imaginary modes came out at 0.3 to 4 times the measured value."}, "notes": ["Y and Sc are ordered here on sites with like surroundings, over which a real sample may mix them at random. The conductivity is the ordered model's. Scattering by disorder is left out, so the disordered alloy's may be several times lower, above all where it mixes unlike masses.", "An element's sites are numbered in the order in which the structure lists them.", "Wavevectors q are in the reciprocal axes of the conventional cell."], "caution": "Some of these results are doubtful; see the notes after them.", "structure": {"cell": {"a": 6.879, "b": 11.895, "c": 7.959, "beta": 106.67}, "sites": [["Y", "2a", 0, 0, 0], ["Sc", "4g", 0, 0.3332, 0], ["In", "2d", 0, 0.5, 0.5], ["In", "4h", 0, 0.1625, 0.5], ["Se", "4i", 0.2799, 0, 0.7994], ["Se", "8j", 0.2414, 0.1733, 0.2053]], "relaxed_in": "r²SCAN+rVV10", "starting_structure": "a calculated one from the Alexandria database"}, "values": {"conductivity_W_per_m_K": null}, "ground_state": {"method": "r²SCAN+rVV10", "program": "dft", "energy_above_hull_meV_per_atom": 40, "magnetic_order": "none"}, "notes_on_the_results": {"notes": ["The conductivity isn't settled, since at 300 K the calculated widths of its phonons are on average 13.1% of their frequencies, and we trust this perturbation theory only up to 8%. Without four-phonon scattering, whose calculated rates are unsure once they are so high, the mean width would be 5.8%. The fitted force constants give no imaginary phonon.", "The solution itself came to 0.53 W/(m K), as a mean over directions. That and the figures below may be far off, and count as no values. In our tests, crystals that were too anharmonic mostly came out at 0.4 to 0.9 times their measured conductivities, but CuI at 4 times. The force constants were fitted to the forces in 118 randomly displaced supercells, with Born charges found by perturbation theory with r²SCAN.", "By direction, the solution came to 0.65 W/(m K) along a, 0.61 along b and 0.36 along c, and its principal values are 0.33, 0.61 and 0.65. The lowest lies along the normal to a and b.", "The heat capacity is 1.54 MJ/(m³ K). In displacements as large as classical thermal motion's, the cubic forces are 21% of the harmonic ones. The strongest bonds set that figure, which says little of a loosely held atom. Over all the modes, most of which carry little heat, the phonons' widths are on average 13.1% of their frequencies, and would be 5.8% without four-phonon scattering. Four-phonon collisions make 31% of the scattering of those that carry the heat.", "Half of the heat is carried by phonons below 82 cm⁻¹, and nine tenths below 229, in a spectrum that reaches 276. Half is carried by free paths of over 1.3 nm, in modes that hold 5.6% of the heat capacity. Half is carried by phonons that are faster than 1.6 km/s, and half by those that live longer than 0.83 ps. These medians follow whichever modes still carry the heat, so more scattering can raise them.", "By frequency, in steps of 25 cm⁻¹ from zero, the shares of the heat are 13, 22, 12, 14, 12, 3, 3, 3, 7 and 8%, with 4% above 250. By branch, counted from the lowest at each wavevector, the first 6 carry 8, 6, 4, 3, 11 and 1%, and the other 30 together 66%.", "These are the 8 modes with the largest shares of the heat on this mesh of 810 wavevectors, each with its number of equivalent wavevectors, its frequency, speed and lifetime, and their joint share: branch 1 at q = (0, 1/5, 1/9), ×4, 15 cm⁻¹, 2.3 km/s, 13 ps, 2.3%; branch 5 at q = (1/9, 1/5, 0), ×4, 32 cm⁻¹, 3.6 km/s, 4.8 ps, 2.1%; branch 1 at q = (1/9, 0, −1/9), ×2, 12 cm⁻¹, 1.9 km/s, 26 ps, 1.8%; branch 5 at q = (1/9, 1/5, −1/9), ×4, 31 cm⁻¹, 3.3 km/s, 4.7 ps, 1.7%; branch 5 at q = (0, 1/5, 1/9), ×4, 29 cm⁻¹, 3.7 km/s, 2.9 ps, 1.2%; branch 2 at q = (1/9, 0, 0), ×2, 14 cm⁻¹, 2.5 km/s, 9.8 ps, 1.2%; branch 5 at q = (1/9, 0, −1/9), ×2, 26 cm⁻¹, 3.9 km/s, 4.2 ps, 1.2%; branch 2 at q = (0, 1/5, 0), ×2, 15 cm⁻¹, 2.5 km/s, 8.6 ps, 1.1%. The modes nearest Γ also stand for the longer waves that the mesh misses, so their shares, and those of the lowest frequencies, depend on the mesh. The four-phonon rates are sampled at random, so the lifetime and share of a mode that is scattered mostly that way can be far off.", "It would be 52% higher without four-phonon scattering, the same with one isotope of each element, and the same by relaxation times. Tunnelling between modes gives 40% of it, or 0.21 W/(m K), which is left out of the shares of the heat above. Our own correction for the longest sound waves, which phono3py's mesh samples poorly, gives 4% of the conductivity. In grains of 100 nm, whose walls scatter every phonon, it is 0.51 W/(m K), or 96% as much. That includes 0.21 W/(m K) of tunnelling, which was calculated again with the walls' scattering added to the modes' widths. Of the heat in those grains, tunnelling aside, half is carried below 86 cm⁻¹ and nine tenths below 230, and the lowest three branches carry 16%. With tunnelling, the conductivity within such a grain is 0.63 W/(m K) along a, 0.59 along b and 0.34 along c. Tunnelling isn't calculated again for the mean values without four-phonon scattering and with one isotope of each element, but is held at 0.21 W/(m K).", "By the fitted force constants, the lowest optical mode at Γ is 20 cm⁻¹, moving the atoms mostly along c, with 99% of its kinetic energy on In (67% on In1 and 32% on In2); and the lowest mode of the waves that double the cell, at q = (0, 0, 1/2), is 17 cm⁻¹, moving the atoms mostly along c, with 100% of its kinetic energy on In (67% on In1 and 33% on In2). Under 40 cm⁻¹ the fit can be off by tens of cm⁻¹, and can hide a weak instability. A mode can be low because its atoms are heavy, so these shares needn't show which atom is held most loosely.", "At 300 K its phonons are strongly damped. Heat then also shifts their frequencies, which is left out, and can change the value by a third or more.", "A separate calculation of its harmonic spectrum, by frozen waves, found no imaginary mode at its own wavevectors.", "The remaining notes are on the crystal's structure and ground state.", "In r²SCAN+rVV10, a gap as narrow as this crystal's is often half the real one, or less."]}, "run_times": {"this_property": ["Drawing of randomly displaced supercells: 1 s on 4 vCPUs (AMD EPYC).", "r²SCAN+rVV10 single point, 122 runs: from 6 s (36 atoms, 6 k-points) to 32 s (60 atoms, 9 k-points) on 16 vCPUs, summing to 30 min.", "r²SCAN DFPT permittivity and Born charges with their ground state (12 atoms, 84 k-points, 525-point k-mesh for the density and further k-points of its own for the field's response): 4.2 min on 16 vCPUs (AMD EPYC).", "phono3py and FourPhonon, phonon Boltzmann transport with three-phonon scattering and randomly sampled four-phonon processes, after a fit of force constants to given forces (12 atoms, 810 three-phonon q-points): 5.8 min on 16 vCPUs (AMD EPYC).", "Together these used 11 vCPU-hours."]}}